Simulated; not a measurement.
{"formula": "Cd4B6O13", "space_group": "I-43m", "property": "refractive index and optical absorption", "method": {"name": "r²SCAN by independent particles, moved to HSE06's gap, without excitons, local fields, phonons or spin–orbit coupling", "program": "dft", "known_error": "In our tests on 54 crystals with direct gaps over 1.2 eV, it missed the refractive index measured below the gap by 3% on average, while Abbe numbers were about a quarter too high, and absorption near the edge was often only half the measured."}, "notes": ["The remaining notes are on the crystal's structure and ground state.", "The gap in r²SCAN is typically 20 to 30% too narrow, by our tests."], "structure": {"cell": {"a": 7.806}, "sites": [["Cd", "8c", 0.1586, 0.1586, 0.1586], ["B", "12d", 0.25, 0.5, 0], ["O", "2a", 0, 0, 0], ["O", "24g", 0.1462, 0.1462, 0.4387]], "relaxed_in": "r²SCAN", "starting_structure": "a calculated one from the Materials Project"}, "values": {"refractive_index_at_long_wavelengths": 1.76, "electronic_permittivity": 3.08, "refractive_index_at_589_nm": 1.78, "abbe_number": 45, "onset_of_direct_absorption_at_1_per_μm_eV": 4.73, "onset_above_band_gap_eV": 0.53, "onset_of_direct_absorption_at_10_per_μm_eV": 5.08, "direct_absorption_at_589_nm_per_μm": 0, "efficiency_of_an_ideal_solar_cell_0.5_μm_thick_by_direct_absorption_percent": 0.0}, "ground_state": {"method": "r²SCAN", "program": "dft", "energy_above_hull_meV_per_atom": 24, "magnetic_order": "none"}, "notes_on_the_results": {"notes": ["Every transition is moved up by 1.24 eV, which makes the least direct gap 4.31 eV, as in HSE06. The band gap in HSE06 is 4.20 eV, and without phonons nothing is absorbed between the two.", "The transition across r²SCAN's least direct gap, at Γ, is forbidden or nearly so: its Kane energy 2|p|²/m is under 0.01 eV. The first transition at that point whose mean Kane energy is 1 eV or more lies 0.42 eV higher.", "Direct absorption that is under 1 per μm, but can still matter in a thick piece, begins at the least direct gap of 4.31 eV.", "Up to 11 eV, the mean ε₂, smoothed by 0.1 eV, has peaks of 2.3 at 5.6 eV and 3.0 at 10.6 eV.", "The onsets share the error of HSE06's gap. In our tests on crystals other than halides to which it gave 4 to 6 eV, HSE06 missed 14 measured band gaps by 0.4 eV on average, nearly always too narrow, and 28 edges of absorption by as much, either way."]}, "run_times": {"this_property": ["HSE06 single point (23 atoms, 32 k-points): 9 s on 16 vCPUs (AMD EPYC 9R45).", "r²SCAN single point with independent-particle optics (23 atoms, 4×4×4 k-mesh, 146 bands, k·p interpolation between the k-points): 33 s on 4 vCPUs (Intel Xeon).", "r²SCAN single point with independent-particle optics (23 atoms, 4×4×4 k-mesh, 1 k-point for the optics, 34 empty bands): 14 s on 4 vCPUs (Intel Xeon).", "Together these used 5.5 vCPU-minutes."]}}